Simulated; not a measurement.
{"property": "hyperfine couplings of a paramagnetic defect, as ESR and ENDOR would see them", "host": "β-Ga₂O₃", "formula": "Ga2O3", "defect": "Zn on a site of Ga next to an interstitial Li", "symbol": "Zn_Ga–Li_i", "charge": 2, "spin_S": "1", "lies_on": "site 1 of Ga's 2 kinds (4 O at a mean 1.84 Å in the crystal)", "method": "Every coupling is calculated by DFT, and not measured, in the plane-wave PAW program VASP 6.6.1 (a patched build), with the tensors as in Szász, Hornos, Marsman and Gali (Phys. Rev. B 88, 075202). Each is under its method's name: the screened hybrid HSE06; DD-PBE0, an unscreened hybrid with a share of 1/ε∞ = 0.265 of exact exchange (with ε∞ from r²SCAN in our DFT code); the meta-GGA r²SCAN; or the GGA PBEsol. With less exact exchange a trapped carrier tends to spread further. The cell has 170 sites, on r²SCAN's lattice from our DFT code, with the Γ point alone, a cutoff of 435 eV and the PAW files Ga_d_GW, Li_sv_GW, O and Zn_GW. The starting structure and the spin came from an earlier search over sites, shapes and spins, in r²SCAN and HSE06 in our DFT code. HSE06 relaxed it at that spin, aiming at forces under 0.05 eV/Å. Each method was then made self-consistent at that one structure and spin, from HSE06's orbitals. The contact term includes VASP's perturbative term for the core's polarisation at O, which VASP finds with a GGA's potential in every method. It leaves out the frozen core's polarisation at Ga and Zn. No zero-field splitting is given, since this method can't give one for spins on heavier atoms or on separate anions. The calculation is scalar-relativistic, with no spin–orbit coupling, and so has no g shift and no orbital term. It has no vibrations either. Nuclear spins, moments and abundances are from EasySpin's table, after Stone (IAEA INDC(NDS)-0658 and 0650). For Zn the quadrupole moment is from Stone's later table (INDC(NDS)-0833).", "lab_check": "For nuclei other than transition-metal guests' own, the method passed its check against 73 measured couplings of 45 centres: HSE06's median error in a coupling's size was 7%, with 65 within 30%. DD-PBE0's was 7%, r²SCAN's 10% and PBEsol's 19%. HSE06's median error in 16 measured quadrupole couplings' sizes was 8%, and 58 of 71 centres had the point group of their source's model. Signs weren't checked, and many of the measured values were read from abstracts or from others' tables. Another 8 measured centres have no finished calculation.", "known_error": "In tests in HSE06 on a few centres, the largest coupling of the atom with the most spin changed by up to 7% in a cell twice as large (5 centres, in SiC, AlN, Si₃N₄ and HfO₂), by up to 3% with a higher cutoff and finer grids (9 centres), and by under 1% when relaxed further (10). In the first two of those tests, weaker couplings changed by up to 11% and 6%. All of those were at the Γ point. For five more centres in smaller cells of InGaZnO₄, In₂O₃ and ZnO, three of them at a mean-value point, the higher cutoff and finer grids changed none by over 4%. In narrower gaps the spin reaches further, and the errors are larger: for Se⁺ in Si, in PBEsol, 512 sites on a mesh changed the nearest Si's coupling by about 20%, and a weaker one by over a factor of two. Each PAW file was tested on a few small radicals or free ions, against all-electron X2C in PySCF in the same functional, with the coupling's operator by our own code. Each isotope below has VASP's error in a for the worst test with s-like spin, and for the worst with pure p or d spin, whose a comes from polarisation alone, where there was such a test. Those errors are percentages of the all-electron HSE06 value, and a positive one lies on the side away from zero. With p or d spin, much of r²SCAN's and PBEsol's difference from HSE06 in a is this error in the core's treatment, so b and the atoms' spins compare the functionals more fairly. The field gradients weren't tested in that way. Quadrupole couplings of B, Zn, Ga, Ge and In may be somewhat off. Searching 61 defects again, with three times the random moves, found a lower state at 7 of their 183 stable charges (4%).", "definitions": "Couplings are for H = S·A·I, with the state's whole spin S, and include the sign of the isotope's magnetic moment. The isotropic part a is the contact term. The axial part b is half of the dipolar principal value of largest size, so an axial tensor has a + 2b along its axis and a − b across it. At g = 2, 28.0 MHz splits a line by 1 mT. Vzz is the electric field gradient's principal value of largest size, and η is |Vxx − Vyy|/|Vzz|. In the methods other than HSE06, b and Vzz are from the principal values whose axes lie nearest to HSE06's. An atom's spin is the net spin, in electrons, of all the space that is nearer to it than to any other atom, so a vacancy's is shared among its neighbours. The parts by angular momentum are those within its PAW sphere, which misses much of a diffuse orbital and can take in some of a neighbour's. Places are in Å from the defect's middle. They and the axes are in the Cartesian frame of the primitive cell below. A small v is a vacancy.", "notes": ["The quadrupole coupling of Li may be somewhat too large. "], "structure_in_HSE06": {"in_words": "One Zn lies between the sites, with 4 O at 1.80 to 2.08 Å, 1 Ga at 2.50 Å and 1 Li at 2.50 Å. One Li lies between the sites, with 4 O at 1.87 to 1.97 Å, 1 Zn at 2.50 Å and 1 Ga at 2.51 Å. A 4-fold site of Ga is empty, 1.46 Å from the Zn and 1.26 Å from the Li. Those two atoms are 2.50 Å apart.", "atoms_as_element_x_y_z_spin": ["Zn 1.30 0.01 0.10 0.00", "Li -1.20 -0.01 0.25 0.01", "O 0.17 0.00 1.51 0.00", "O 1.43 0.00 -1.76 0.00", "O -1.10 1.57 -0.78 0.77", "O -1.09 -1.58 -0.79 0.77", "O -3.17 0.00 0.18 0.02", "O 2.79 1.44 0.20 0.00", "O 2.79 -1.44 0.19 0.00", "Ga 3.40 -0.01 -1.23 0.00", "Ga -2.96 0.00 2.03 0.00", "O -1.92 -1.51 2.19 0.01", "O -1.92 1.51 2.20 0.01"]}, "spin_on_all_atoms_by_element": {"HSE06": {"Ga": -0.04, "Li": 0.01, "O": 2.04, "Zn": 0.0}, "DD-PBE0": {"Ga": -0.04, "Li": 0.01, "O": 2.04, "Zn": 0.0}, "r²SCAN": {"Ga": -0.04, "Li": 0.0, "O": 2.04, "Zn": 0.0}, "PBEsol": {"Ga": -0.03, "Li": 0.0, "O": 2.03, "Zn": 0.0}}, "isotopes": {"⁷Li": {"I": "3/2", "γ/2π_MHz/T": 16.548, "Q_barn": -0.04, "natural_abundance_percent": 92.41, "tests_on_radicals": {"with s-like spin": {"all_electron_a_in_HSE06_MHz": 385, "VASP's_error_percent": {"HSE06": -5, "r²SCAN": -7, "PBEsol": -4}}}}, "⁶⁷Zn": {"I": "5/2", "γ/2π_MHz/T": 2.669, "Q_barn": 0.122, "natural_abundance_percent": 4.1, "tests_on_radicals": {"with s-like spin": {"all_electron_a_in_HSE06_MHz": 577, "VASP's_error_percent": {"HSE06": -2, "r²SCAN": -1, "PBEsol": 0}}, "VASP's_error_in_b_in_HSE06_percent": 3}}, "¹⁷O": {"I": "5/2", "γ/2π_MHz/T": -5.774, "Q_barn": -0.0256, "natural_abundance_percent": 0.038, "tests_on_radicals": {"with s-like spin": {"all_electron_a_in_HSE06_MHz": -275, "VASP's_error_percent": {"HSE06": 3, "r²SCAN": 15, "PBEsol": 6}}, "with pure p spin": {"all_electron_a_in_HSE06_MHz": -58.8, "VASP's_error_percent": {"HSE06": 5, "r²SCAN": 69, "PBEsol": 19}}, "VASP's_error_in_b_in_HSE06_percent": 2}}, "⁶⁹Ga": {"I": "3/2", "γ/2π_MHz/T": 10.248, "Q_barn": 0.171, "natural_abundance_percent": 60.108, "tests_on_radicals": {"with s-like spin": {"all_electron_a_in_HSE06_MHz": 1783, "VASP's_error_percent": {"HSE06": -1, "r²SCAN": -3, "PBEsol": 0}}, "with pure p spin": {"all_electron_a_in_HSE06_MHz": -310, "VASP's_error_percent": {"HSE06": 22, "r²SCAN": 31, "PBEsol": 5}}, "VASP's_error_in_b_in_HSE06_percent": -2}}}, "about_the_shells": "No symmetry was imposed on the runs. The approximate point group has those of the crystal's operations that keep the nearby atoms within 0.07 Å (0.2 Å in a flexible network, if its bonds match), and the main spins and their couplings within 15%, in HSE06 or on a mesh if one was run. Spins and tensors are averaged over it, since the supercell and its k-point often have less symmetry than the defect. Where they split like nuclei by more than that, the group found is too low. A shell is the nuclei of one element that lie about as far from the defect's middle and whose principal values match within about 5% of the largest, by symmetry or by chance. Its values are their mean, and its place, neighbours and axis are those of one of them. Only the defect's own atoms, those with the most spin and the most strongly coupled are given, and none that lies nearly as close to the defect's image in the next cell. The values are for one frozen structure, whose spin can be gathered on fewer atoms than ESR finds. A real centre that hops or tunnels between like distortions shows their average, and one on another of the host's sites may differ.", "approximate_point_group": "Cs", "shells": [{"nucleus": "⁷Li", "count": 1, "role": "the defect's own", "place_Å": "-1.20 -0.01 0.25", "from_the_nearest_atom_with_the_most_spin_Å": 1.89, "neighbours": "4 O at 1.87 to 1.97 Å, 1 Zn at 2.50 Å and 1 Ga at 2.51 Å", "spin_on_each_atom": {"HSE06": 0.006, "DD-PBE0": 0.006, "r²SCAN": 0.003, "PBEsol": 0.004}, "isotropic_a_MHz": {"HSE06": -0.63, "DD-PBE0": -0.57, "PBEsol": -1.27}, "axial_b_MHz": {"HSE06": 2.27, "DD-PBE0": 2.31, "r²SCAN": 2.01, "PBEsol": 1.68}, "principal_values_in_HSE06_MHz": [-4.21, 3.92, -1.59], "axis_of_b_in_HSE06": "0.00 1.00 0.00", "quadrupole_coupling_eQVzz/h_MHz": {"HSE06": 0.2, "DD-PBE0": 0.2, "r²SCAN": 0.17, "PBEsol": 0.14}, "η_in_HSE06": 0.74}, {"nucleus": "⁶⁷Zn", "count": 1, "role": "the defect's own", "place_Å": "1.30 0.01 0.10", "from_the_nearest_atom_with_the_most_spin_Å": 2.99, "neighbours": "4 O at 1.80 to 2.08 Å, 1 Ga at 2.50 Å and 1 Li at 2.50 Å", "spin_on_each_atom": {"HSE06": -0.002, "DD-PBE0": -0.002, "r²SCAN": -0.001, "PBEsol": -0.001}, "isotropic_a_MHz": {"HSE06": 0.15, "DD-PBE0": 0.18, "r²SCAN": 0.2, "PBEsol": -0.18}, "axial_b_MHz": {"HSE06": 0.08, "DD-PBE0": 0.08, "r²SCAN": 0.07, "PBEsol": 0.07}, "principal_values_in_HSE06_MHz": [0.31, 0.12, 0.04], "axis_of_b_in_HSE06": "0.93 0.00 0.37", "quadrupole_coupling_eQVzz/h_MHz": {"HSE06": -40.1, "DD-PBE0": -40.3, "r²SCAN": -38.5, "PBEsol": -37.6}, "η_in_HSE06": 0.26}, {"nucleus": "¹⁷O", "count": 2, "role": "the one with the most spin in HSE06", "place_Å": "-1.10 1.57 -0.78", "neighbours": "1 Li at 1.89 Å and 2 Ga at 1.89 to 2.02 Å", "spin_on_each_atom": {"HSE06": 0.775, "DD-PBE0": 0.786, "r²SCAN": 0.697, "PBEsol": 0.589}, "spin_in_its_sphere_in_HSE06": {"s": 0.015, "p": 0.636}, "isotropic_a_MHz": {"HSE06": -36.2, "DD-PBE0": -37.0, "r²SCAN": -54.1, "PBEsol": -21.0}, "core's_part_of_a_in_HSE06_MHz": 51.0, "axial_b_MHz": {"HSE06": -59.7, "DD-PBE0": -60.5, "r²SCAN": -54.2, "PBEsol": -44.6}, "principal_values_in_HSE06_MHz": [-156, 23.8, 23.1], "axis_of_b_in_HSE06": "-0.30 0.12 0.95", "quadrupole_coupling_eQVzz/h_MHz": {"HSE06": -11.8, "DD-PBE0": -12.1, "r²SCAN": -10.1, "PBEsol": -7.42}, "η_in_HSE06": 0.55}, {"nucleus": "¹⁷O", "count": 2, "place_Å": "-0.55 -1.53 -3.15", "from_the_nearest_atom_with_the_most_spin_Å": 2.43, "neighbours": "3 Ga at 1.86 to 1.99 Å", "spin_on_each_atom": {"HSE06": 0.172, "DD-PBE0": 0.165, "r²SCAN": 0.204, "PBEsol": 0.228}, "spin_in_its_sphere_in_HSE06": {"s": 0.006, "p": 0.152}, "isotropic_a_MHz": {"HSE06": -22.3, "DD-PBE0": -22.3, "r²SCAN": -25.6, "PBEsol": -16.2}, "core's_part_of_a_in_HSE06_MHz": 12.7, "axial_b_MHz": {"HSE06": -15.0, "DD-PBE0": -14.4, "r²SCAN": -17.3, "PBEsol": -18.4}, "principal_values_in_HSE06_MHz": [-52.2, -7.34, -7.23], "axis_of_b_in_HSE06": "-0.23 -0.01 0.97", "quadrupole_coupling_eQVzz/h_MHz": {"HSE06": 2.51, "DD-PBE0": 2.65, "r²SCAN": 1.87, "PBEsol": 1.58}, "η_in_HSE06": 0.04}, {"nucleus": "⁶⁹Ga", "count": 2, "place_Å": "-0.04 -3.08 -0.37", "from_the_nearest_atom_with_the_most_spin_Å": 1.89, "neighbours": "4 O at 1.82 to 1.89 Å", "spin_on_each_atom": {"HSE06": -0.006, "DD-PBE0": -0.006, "r²SCAN": -0.006, "PBEsol": -0.004}, "spin_in_its_sphere_in_HSE06": {"s": -0.004, "p": -0.009, "d": 0.005}, "isotropic_a_MHz": {"HSE06": -38.1, "DD-PBE0": -38.0, "r²SCAN": -39.0, "PBEsol": -33.1}, "axial_b_MHz": {"HSE06": 0.54, "DD-PBE0": 0.55, "r²SCAN": 0.5, "PBEsol": 0.51}, "principal_values_in_HSE06_MHz": [-39.1, -38.1, -37.0], "quadrupole_coupling_eQVzz/h_MHz": {"HSE06": 25.0, "DD-PBE0": 25.4, "r²SCAN": 22.1, "PBEsol": 19.2}, "η_in_HSE06": 0.67}, {"nucleus": "⁶⁹Ga", "count": 2, "place_Å": "-3.10 -1.55 -1.03", "from_the_nearest_atom_with_the_most_spin_Å": 2.02, "neighbours": "6 O at 1.92 to 2.06 Å", "spin_on_each_atom": {"HSE06": -0.006, "DD-PBE0": -0.006, "r²SCAN": -0.006, "PBEsol": -0.005}, "spin_in_its_sphere_in_HSE06": {"s": -0.003, "p": -0.006}, "isotropic_a_MHz": {"HSE06": -29.0, "DD-PBE0": -28.8, "r²SCAN": -29.9, "PBEsol": -27.9}, "axial_b_MHz": {"HSE06": 0.21, "DD-PBE0": 0.21, "r²SCAN": 0.24, "PBEsol": 0.2}, "principal_values_in_HSE06_MHz": [-29.4, -29.1, -28.6], "axis_of_b_in_HSE06": "0.55 0.79 0.28", "quadrupole_coupling_eQVzz/h_MHz": {"HSE06": 12.1, "DD-PBE0": 12.1, "r²SCAN": 11.8, "PBEsol": 12.0}, "η_in_HSE06": 0.41}, {"nucleus": "⁶⁹Ga", "count": 1, "place_Å": "-1.51 0.00 -3.61", "from_the_nearest_atom_with_the_most_spin_Å": 3.25, "neighbours": "4 O at 1.83 to 1.86 Å", "spin_on_each_atom": {"HSE06": -0.004, "DD-PBE0": -0.004, "r²SCAN": -0.005, "PBEsol": -0.003}, "spin_in_its_sphere_in_HSE06": {"s": -0.003, "p": -0.004, "d": 0.002}, "isotropic_a_MHz": {"HSE06": -22.6, "DD-PBE0": -21.7, "r²SCAN": -29.1, "PBEsol": -27.2}, "axial_b_MHz": {"HSE06": 0.44, "DD-PBE0": 0.43, "r²SCAN": 0.61, "PBEsol": 0.66}, "principal_values_in_HSE06_MHz": [-23.1, -22.9, -21.7], "axis_of_b_in_HSE06": "-0.21 0.00 0.98", "quadrupole_coupling_eQVzz/h_MHz": {"HSE06": -18.5, "DD-PBE0": -18.5, "r²SCAN": -18.1, "PBEsol": -17.9}, "η_in_HSE06": 0.59}, {"nucleus": "⁶⁹Ga", "count": 2, "place_Å": "-1.49 -3.05 -3.66", "from_the_nearest_atom_with_the_most_spin_Å": 3.25, "neighbours": "4 O at 1.82 to 1.86 Å", "spin_on_each_atom": {"HSE06": -0.002, "DD-PBE0": -0.002, "r²SCAN": -0.002, "PBEsol": -0.001}, "spin_in_its_sphere_in_HSE06": {"s": -0.001, "p": -0.002, "d": 0.001}, "isotropic_a_MHz": {"HSE06": -10.4, "DD-PBE0": -10.0, "r²SCAN": -13.4, "PBEsol": -12.5}, "axial_b_MHz": {"HSE06": 0.25, "DD-PBE0": 0.25, "r²SCAN": 0.32, "PBEsol": 0.37}, "principal_values_in_HSE06_MHz": [-10.7, -10.5, -9.87], "axis_of_b_in_HSE06": "-0.12 0.31 0.94", "quadrupole_coupling_eQVzz/h_MHz": {"HSE06": 18.3, "DD-PBE0": 18.3, "r²SCAN": 18.1, "PBEsol": 18.1}, "η_in_HSE06": 0.88}], "agreement_between_methods": {"about": "Each is against HSE06. The overlap is 1 − Σ|s − s′|/Σ(|s| + |s′|) over all atoms, and is 1 where their spins are the same. The counts and the mean are over the shells above that have a principal value of 5 MHz or more in HSE06, and the mean is of the changes' sizes, in the principal value whose axis lies nearest to that of HSE06's largest. DD-PBE0 has nearly HSE06's share of exact exchange in this host, so their agreement is little test.", "DD-PBE0": {"overlap_of_the_atoms'_spins": 0.99, "shells_with_the_same_sign_of_a": "6 of 6", "same_strongest_shell": true, "mean_change_in_the_largest_principal_value_percent": 2}, "r²SCAN": {"overlap_of_the_atoms'_spins": 0.92, "shells_with_the_same_sign_of_a": "6 of 6", "same_strongest_shell": true, "mean_change_in_the_largest_principal_value_percent": 14}, "PBEsol": {"overlap_of_the_atoms'_spins": 0.82, "shells_with_the_same_sign_of_a": "6 of 6", "same_strongest_shell": true, "mean_change_in_the_largest_principal_value_percent": 15}}, "host_crystal": {"space_group": "C2/m", "primitive_cell_Å": ["0.0000 3.0398 0.0000", "-1.3888 0.0000 5.6410", "6.1283 -1.5199 0.0022"], "supercell_matrix": [[-2, -2, -1], [-4, 1, 0], [1, -1, -2]], "nearest_image_Å": 12.6}, "run_times": ["a rough start in PBEsol or PBEsol+U, an HSE06 relaxation, and the couplings in HSE06 and then in the three other methods, in VASP (171 atoms): 7,624 s on 32 vCPUs (AMD EPYC)."]}